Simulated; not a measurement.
{"formula": "Ca7H12Cl2", "space_group": "P-6", "property": "Seebeck coefficient against doping and temperature", "of": {"carriers": "electrons"}, "method": {"name": "Boltzmann equation at a constant relaxation time, on HSE06's bands with spin–orbit coupling, as our own script fitted them to its levels and r²SCAN's", "program": "The DFT code and BoltzTraP2 26.3.1", "known_error": "In our only tests with gaps over 1 eV in r²SCAN, on three oxides and TiCoSb, whose gaps reach 2.2 eV, it fell short of all 14 measured coefficients, typically by a third. Our checks add no k-points between the lines that a note describes, so a value can occasionally be off by several times what they show, above all where many bands cross near an edge, as in a supercell."}, "notes": ["Each mass is that of one parabolic band with as many electrons and the same conductivity or Seebeck coefficient.", "The values without an axis are for grains of all orientations side by side.", "While one sign of carrier conducts, the coefficient depends on how the relaxation time changes with energy, and not on its length. The second set of values has scattering in proportion to the density of states, which in doped crystals missed measurements by more, nearly always falling short, and sometimes had the wrong sign.", "Doping only moves the Fermi level in the static crystal's bands, which is crude at 10²¹ per cm³. Phonon drag and polarons are left out, and whether the crystal can be so doped or so heated isn't calculated.", "The remaining notes are on the crystal's structure and ground state.", "The gap in r²SCAN is typically 20 to 30% too narrow, by our tests."], "caution": "Some of these results are doubtful; see the notes after them.", "structure": {"cell": {"a": 9.296, "c": 3.664}, "sites": [["Ca", "1a", 0, 0, 0], ["Ca", "3j", 0.4112, 0.1054, 0], ["Ca", "3k", 0.1149, 0.7181, 0.5], ["H", "3j", 0.1174, 0.2752, 0], ["H", "3j", 0.4232, 0.3647, 0], ["H", "3k", 0.0476, 0.4386, 0.5], ["H", "3k", 0.2152, 0.1144, 0.5], ["Cl", "1c", "1/3", "2/3", 0], ["Cl", "1f", "2/3", "1/3", 0.5]], "relaxed_in": "r²SCAN", "starting_structure": "a calculated one from the Materials Project"}, "values": {"net_doping_per_cm3": [1e+18, 1e+19, 1e+20, 1e+21], "seebeck_coefficient_microvolt_per_K": {"300 K": [-659, -461, -266, -97], "600 K": [-753, -555, -358, -176], "900 K": [-806, -607, -410, -218]}, "seebeck_coefficient_with_scattering_by_density_of_states_microvolt_per_K": {"300 K": [-617, -420, -231, -69], "600 K": [-704, -506, -310, -124], "900 K": [-753, -555, -357, -167]}, "seebeck_coefficient_by_axis_microvolt_per_K": {"a": {"300 K": [-655, -457, -263, -96], "600 K": [-741, -543, -346, -160], "900 K": [-791, -593, -395, -204]}, "c": {"300 K": [-663, -465, -270, -98], "600 K": [-764, -565, -369, -189], "900 K": [-817, -618, -421, -229]}}, "conductivity_over_relaxation_time_1e18_per_ohm_m_s": {"300 K": [0.0093, 0.092, 0.9, 8.0], "600 K": [0.0083, 0.083, 0.82, 7.9], "900 K": [0.0077, 0.077, 0.77, 7.4]}, "conductivity_over_relaxation_time_by_axis_1e18_per_ohm_m_s": {"a": {"300 K": [0.0068, 0.068, 0.66, 5.7], "600 K": [0.0058, 0.058, 0.57, 5.3], "900 K": [0.005, 0.05, 0.5, 4.7]}, "c": {"300 K": [0.014, 0.14, 1.4, 13], "600 K": [0.013, 0.13, 1.3, 13], "900 K": [0.013, 0.13, 1.3, 13]}}, "fermi_level_above_the_conduction_band_bottom_eV": {"300 K": [-0.13, -0.08, -0.01, 0.09], "600 K": [-0.33, -0.21, -0.08, 0.06], "900 K": [-0.54, -0.36, -0.18, 0.02]}, "conductivity_mass_in_electron_masses": {"300 K": [3.0, 3.0, 3.1, 3.5], "600 K": [3.4, 3.4, 3.4, 3.6], "900 K": [3.7, 3.7, 3.7, 3.8]}, "seebeck_mass_in_electron_masses": {"300 K": [3.6, 3.6, 3.6, 3.5], "600 K": [3.7, 3.7, 3.7, 3.9], "900 K": [3.7, 3.7, 3.7, 3.7]}, "highest_power_factor_over_relaxation_time_1e10_W_per_m_K2_s": {"300 K": 8.4, "600 K": 25, "900 K": 35}, "doping_at_that_power_factor_per_cm3": {"300 K": 4e+20, "600 K": 1e+21, "900 K": 1e+21}, "seebeck_coefficient_at_that_power_factor_microvolt_per_K": {"300 K": -160, "600 K": -176, "900 K": -218}, "gap_of_these_bands_eV": 4.82}, "ground_state": {"method": "r²SCAN", "program": "dft", "energy_above_hull_meV_per_atom": 0, "magnetic_order": "none"}, "notes_on_the_results": {"notes": ["The bands are r²SCAN's, corrected by a fit to HSE06's own levels at 36 k-points. Near the edges the fit misses a point that is left out of it by about 6 meV, on average.", "The bands have a gap of 4.82 eV.", "Within 0.3 eV of their bottom, the conduction bands have minima at H (2 valleys), at H (2 valleys, 0.12 eV higher), at Γ (one valley, 0.15 eV higher), at a point near k = (0, 0, 0.34) (2 valleys, in one spin–orbit branch, 0.23 eV higher) and further off at other points. Here k is in the reciprocal axes of the conventional cell. Valleys with a barrier of under 15 meV between them count as one. Where the coupling parts the spins, a valley that is named for a point may lie beside it. Where two bands cross, the interpolation can make the crossing look like a valley.", "The sums count the calculated bands' states within 1.2 eV of the band edges, with BoltzTraP2's limit on the Fermi function's argument (fd._FD_XMAX) set to 60. For the second set, our script finds the mean squared velocity at each energy in bins of 0.005 meV, on up to eight randomly shifted k-meshes.", "BoltzTraP2 interpolated the bands from 425 k-points that symmetry leaves distinct, and misses further points near the edges by about 1 meV. The crystal's lattice planes lie up to 8.1 Å apart, so each k-point near a band edge was put on a line of 16 across the zone, at right angles to those planes. As a check, the sums were repeated with lines of half as many, with other random shifts. That changes the given tables of Seebeck coefficients and conductivities by 1% or less, with a coefficient's size taken as at least 86 μV/K and at most 500.", "The highest power factor is sought among the dopings of 10¹⁷ to 10²¹ per cm³ that give the coefficient the carriers' own sign, and leave the Fermi level within 0.5 eV of the gap. At 600 and 900 K it is still rising at one of those limits."]}, "run_times": {"this_property": ["r²SCAN+SOC single point with band energies, 4 runs (21 atoms, 63 k-points): from 13 s (bands at 6 k-points) to 87 s (bands at 101 k-points) on 16 vCPUs, summing to 2.4 min.", "Gaussian-process model of a hybrid's correction to the bands, 3 runs: 1 to 2 s each on 4 vCPUs, summing to 4 s.", "HSE06+SOC single point with band energies, 2 runs (21 atoms, 20 k-points, light settings): 2.9 min (bands at 18 k-points) and 4.2 min (bands at 12 k-points) on 16 vCPUs.", "r²SCAN+SOC single point with band energies, 3 runs (21 atoms, 63 k-points): from 2.2 min (bands at 112 k-points) to 2.7 min (bands at 111 k-points) on 16 vCPUs (Intel Xeon), summing to 7.5 min.", "BoltzTraP2, band interpolation and Boltzmann transport, 2 runs (21 atoms, 28 bands): 39 s (425 irreducible k-points) and 39 s (129 irreducible k-points) on 4 vCPUs (AMD EPYC).", "BoltzTraP2, band interpolation and search for valleys (21 atoms, 28 bands, 96 irreducible k-points): 3 s on 4 vCPUs (AMD EPYC).", "Together these used 4.6 vCPU-hours."]}}